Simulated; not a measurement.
{"formula": "Sn2TeAt2", "space_group": "R-3m", "property": "Mössbauer parameters", "of": {"nucleus": "119Sn"}, "method": {"name": "r²SCAN+rVV10", "program": "dft", "known_error": "In our tests its isomer shifts missed 27 measured ones by 0.12 mm/s on average, and its splittings were typically a quarter off, and too large for tin(II)."}, "notes": ["The parameters are for atoms at rest. Velocities are for the γ ray of 23.87 keV. The splitting has the sign of eQVzz, for the excited level's tabulated quadrupole moment Q of −132 mb (Stone, IAEA, INDC(NDS)-0833, 2021).", "The isomer shift is against CaSnO₃ or SnO₂, from the density at the nucleus by a straight line that is fitted to the measured shifts of 27 sites. How well it ranks similar crystals hasn't been tested.", "Spin–orbit coupling is left out, which can move the gradients at and beside Sn, Te and At. In our tests it moved some heavy elements' by next to nothing, and Bi's in Bi₂Se₃ by over half.", "The remaining notes are on the crystal's structure and ground state.", "Nearly all the compounds of At from which the hull is built are copies of like elements' compounds, so a missing competing phase is likelier than usual.", "Spin–orbit coupling, left out unless a result names it, is strong in At. In our r²SCAN tests it raised four astatides' formation energies by 0.2 eV per At atom, lowered KAtF₄'s by as much, and narrowed the astatides' gaps by up to 0.9 eV.", "The ground state's two gaps alone don't show whether spin–orbit coupling has inverted the bands.", "Without spin–orbit coupling, a narrow gap in r²SCAN+rVV10 of a compound of Sb, Te, Hg or Tl can be too wide as well as too narrow.", "With spin–orbit coupling a gap in r²SCAN+rVV10 is usually too narrow, unless the bands are inverted, so it needn't be nearer the real one than the gap without."], "values": {"sites": {"Sn": {"isomer_shift_mm_per_s": 3.74, "quadrupole_splitting_mm_per_s": -0.03, "Vzz_1e21_V_per_m2": 0.41, "asymmetry": 0, "Vzz_axis": "along c"}}}, "structure": {"cell": {"a": 4.508, "c": 32.584}, "sites": [["Sn", "6c", 0, 0, 0.3891], ["Te", "3a", 0, 0, 0], ["At", "6c", 0, 0, 0.2172]], "relaxed_in": "r²SCAN+rVV10", "starting_structure": "a guess, made by putting other elements into another crystal's structure, with its cell estimated from like compounds, by learned potentials and a fit to DFT's volumes"}, "ground_state": {"method": "r²SCAN+rVV10", "program": "dft", "energy_above_hull_meV_per_atom": 8, "magnetic_order": "none"}, "notes_on_the_results": {"notes": ["By Löwdin's projections, Sn's valence shell holds 1.94 s and 1.86 p electrons, of which the p orbital along the axis of Vzz holds 0.62 electrons, and the two across it 0.62 each on average. These counts move charge from anions to cations, so they compare only between sites with like neighbours, and to about 0.03 electron. In our tests an imbalance of under 0.2 electron followed the gradient poorly. In a few test crystals an s electron was worth about +3.6 mm/s of shift, and a p electron −0.4."]}, "run_times": {"this_property": ["r²SCAN+rVV10 single point with electric field gradients (5 atoms, 256 k-points): 8 s on 4 vCPUs (AMD EPYC).", "r²SCAN+rVV10 single point (5 atoms, 256 k-points): 11 s on 4 vCPUs (AMD EPYC).", "Together these used 76 vCPU-seconds."]}}